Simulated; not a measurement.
{"formula": "Ca2NbVO6", "space_group": "P2_1/c", "property": "electric field gradients and quadrupole couplings", "method": {"name": "r²SCAN+U (U = 1 eV on V)", "program": "dft", "known_error": "In our tests on 74 crystals, none a known magnet or with a U, 83 quadrupole couplings lay typically 10% from the measured ones, but small ones can be far off, and in four salts with nearly degenerate d orbitals Fe's Mössbauer splittings were mostly 1.6 to 3 times too large."}, "notes": ["The gradients are for atoms at rest. Vzz is the tensor's principal value of largest size. A coupling is the size of eQVzz/h, for the isotope's tabulated quadrupole moment Q (Stone, IAEA, INDC(NDS)-0833, 2021). A site's number counts its element's sites in the structure's order.", "The remaining notes are on the crystal's structure and ground state.", "In our tests on oxides, the gap in r²SCAN with a U missed measured ones by 0.5 eV on average, and was about as often too wide as too narrow.", "r²SCAN+U can choose the wrong magnetic order, or give one to a crystal that really has none."], "caution": "The crystal's structure or ground state is in some doubt; see the notes after the results.", "values": {"sites": {"Ca": {"Vzz_1e21_V_per_m2": -2.04, "asymmetry": 0.25, "isotope": "43Ca", "quadrupole_coupling_size_MHz": 2.02, "highest_NQR_line_MHz": 0.429}, "Nb": {"Vzz_1e21_V_per_m2": -4.52, "asymmetry": 0.62, "Vzz_axis": "towards a neighbouring O", "isotope": "93Nb", "quadrupole_coupling_size_MHz": 35.0, "highest_NQR_line_MHz": 5.65}, "V": {"Vzz_1e21_V_per_m2": -8.59, "asymmetry": 0.16, "isotope": "51V", "quadrupole_coupling_size_MHz": 10.8, "highest_NQR_line_MHz": 2.31}, "O1": {"Vzz_1e21_V_per_m2": 1.95, "asymmetry": 0.35, "isotope": "17O", "quadrupole_coupling_size_MHz": 1.21, "highest_NQR_line_MHz": 0.354}, "O2": {"Vzz_1e21_V_per_m2": -1.8, "asymmetry": 0.69, "isotope": "17O", "quadrupole_coupling_size_MHz": 1.11, "highest_NQR_line_MHz": 0.31}, "O3": {"Vzz_1e21_V_per_m2": 2.14, "asymmetry": 0.72, "isotope": "17O", "quadrupole_coupling_size_MHz": 1.33, "highest_NQR_line_MHz": 0.368}}}, "structure": {"cell": {"a": 5.44, "b": 5.563, "c": 9.417, "beta": 125.25}, "sites": [["Ca", "4e", 0.2631, 0.048, 0.751], ["Nb", "2a", 0, 0, 0], ["V", "2d", 0.5, 0, 0.5], ["O", "4e", 0.1634, 0.0255, 0.2507], ["O", "4e", 0.2477, 0.7129, 0.0479], ["O", "4e", 0.3393, 0.2073, 0.0446]], "relaxed_in": "r²SCAN+U (U = 1 eV on V)", "starting_structure": "a calculated one from the Alexandria database"}, "ground_state": {"method": "r²SCAN+U", "program": "dft", "energy_above_hull_meV_per_atom": 0, "magnetic_order": "antiferromagnetic"}, "notes_on_the_results": {"notes": ["By Löwdin's projections, Nb's d orbitals hold 3.12 electrons, and dxy + dx²−y² − (dxz + dyz)/2 − dz² is −0.03, with z along the axis of Vzz. These counts move charge from anions to cations, so they compare only between sites with like neighbours, and to about 0.03 electron. A positive imbalance makes Vzz more positive, but uneven p orbitals, which aren't counted, often outweigh it.", "The gradients are those of the magnetic state, whose order, uneven filling of the orbitals or slight distortion can give a site a gradient or an asymmetry that the structure's symmetry forbids. Where it makes a site's atoms differ, the largest is given. Vzz runs from −4.52 to −4.33 at Nb. An NQR line leaves out the hyperfine field of that order, which would split it.", "The remaining notes are on the crystal's structure and ground state.", "The electrons with a U may settle in several states, and this is the lowest that a search found in this cell."]}, "run_times": {"this_property": ["r²SCAN+U single point with electric field gradients (40 atoms, 96 k-points, spin-polarised): 97 s on 16 vCPUs (AMD EPYC).", "r²SCAN+U single point (40 atoms, 96 k-points, spin-polarised): 98 s on 16 vCPUs (AMD EPYC).", "Together these used 52 vCPU-minutes."]}}